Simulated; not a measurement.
{"formula": "C5H11N3S", "space_group": "P2_1/c", "property": "relaxed structure and formation energy", "method": {"name": "r²SCAN+rVV10", "program": "dft", "known_error": "On molecular and organic crystals with hydrogen in our tests, none with a Hubbard U, it put 14 formation energies 0.1 eV per atom below their measured enthalpies, and made volumes 5% too small, on average. Its competing phases and elements may have used any of our builds. Put on one zero, their energies agreed within 0.13 meV per atom in nine of ten, but about one magnetic run in fifty ended in another state."}, "notes": ["The hull is built from a list of measured and predicted phases of these elements, in the same method. Most of those were relaxed by a learned potential and then loosely by DFT, which in a few left the potential's cell as it was.", "The formation energy leaves out zero-point energy, which matters with so much hydrogen, and in our tests those of compounds rich in N–H bonds lay 0.06 to 0.19 eV per atom below their measured enthalpies.", "The cohesive energy is relative to free atoms, and not to free molecules.", "An organic compound can lie far above the hull and still keep, since its bonds change only over high barriers.", "The groups are judged by their atoms' distances, and leave out bonds to metals.", "A label such as C1 counts that element's sites, in the structure's order.", "The formation energy is relative to graphite, H₂ molecules, N₂ molecules and orthorhombic S₈.", "In a crystal of molecules, the gap in r²SCAN+rVV10 was typically 35 to 45% narrower than by G₀W₀ in our tests."], "structure": {"cell": {"a": 6.9, "b": 9.598, "c": 11.274, "beta": 106.03}, "sites": [["C", "4e", 0.2276, 0.1852, 0.3341], ["C", "4e", 0.2249, 0.547, 0.3686], ["C", "4e", 0.2469, 0.0968, 0.4452], ["C", "4e", 0.2495, 0.7395, 0.5152], ["C", "4e", 0.27, 0.1655, 0.5674], ["H", "4e", 0.0965, 0.2539, 0.321], ["H", "4e", 0.1449, 0.4884, 0.4231], ["H", "4e", 0.1459, 0.1368, 0.6058], ["H", "4e", 0.1406, 0.537, 0.2716], ["H", "4e", 0.2115, 0.1212, 0.2522], ["H", "4e", 0.2349, 0.7359, 0.8353], ["H", "4e", 0.2701, 0.2214, 0.0587], ["H", "4e", 0.2799, 0.5814, 0.1157], ["H", "4e", 0.3598, 0.2525, 0.3465], ["H", "4e", 0.3763, 0.5036, 0.3824], ["H", "4e", 0.4111, 0.1348, 0.6347], ["N", "4e", 0.2318, 0.6926, 0.4017], ["N", "4e", 0.2406, 0.5359, 0.9286], ["N", "4e", 0.2564, 0.6194, 0.0291], ["S", "4e", 0.2623, 0.6371, 0.6393]], "relaxed_in": "r²SCAN+rVV10", "before_relaxation": {"source": "a measured one from the Crystallography Open Database", "space_group": "P2_1/c", "cell": {"a": 7.067, "b": 9.783, "c": 11.44, "beta": 103.43}, "sites": [["C", "4e", 0.2273, 0.177, 0.3415], ["C", "4e", 0.2341, 0.549, 0.384], ["C", "4e", 0.2443, 0.0906, 0.4509], ["C", "4e", 0.2538, 0.7408, 0.5243], ["C", "4e", 0.2621, 0.1599, 0.5697], ["H", "4e", 0.1127, 0.2345, 0.3311], ["H", "4e", 0.1463, 0.5019, 0.4241], ["H", "4e", 0.1572, 0.13, 0.6053], ["H", "4e", 0.1889, 0.5381, 0.2977], ["H", "4e", 0.2159, 0.1187, 0.2716], ["H", "4e", 0.247, 0.745, 0.863], ["H", "4e", 0.2545, 0.2419, 0.058], ["H", "4e", 0.27, 0.585, 0.103], ["H", "4e", 0.3421, 0.234, 0.3506], ["H", "4e", 0.3637, 0.5107, 0.4099], ["H", "4e", 0.3861, 0.1365, 0.6227], ["N", "4e", 0.2394, 0.6933, 0.4141], ["N", "4e", 0.2411, 0.5391, 0.9356], ["N", "4e", 0.2563, 0.6207, 0.036], ["S", "4e", 0.2687, 0.6428, 0.6478]]}}, "values": {"formation_energy_eV_per_atom": -0.106, "energy_above_hull_meV_per_atom": 174, "cohesive_energy_eV_per_atom": 4.19, "band_gap_eV": 3.15, "gap_is_direct": true, "least_direct_gap_eV": 3.15, "density_g_per_cm3": 1.34, "volume_Å3_per_atom": 8.97, "magnetic_order": "none", "covalent_groups_of_non_metals_per_formula_unit": {"C5H11N3S": 1}, "dimensions_of_bonding": 0, "is_polar": false, "nearest_neighbours_Å": {"H–N": 1.01, "C–H": 1.09, "C–N": 1.29, "C–S": 1.69}, "neighbours": {"C1 and C5": "3 H at 1.09 to 1.10 Å and 1 C at 1.49 to 1.50 Å", "C2": "3 H (2 at 1.09 and 1 at 1.10 Å) and 1 N at 1.44 Å", "C3": "1 N at 1.29 Å and 2 C at 1.49 and 1.50 Å", "C4": "2 N at 1.33 and 1.36 Å (116° apart) and 1 S at 1.69 Å", "H1, H2, H3, H4, H5, H7, H9, H10 and H11": "1 C at 1.09 to 1.10 Å", "H6": "1 N at 1.02 Å, facing 1 S at 2.46 Å (N–H···S 160°)", "H8": "1 N at 1.01 Å", "N1": "1 H at 1.02 Å and 2 C at 1.33 and 1.44 Å (C–N–C 124°)", "N2": "1 C at 1.29 Å and 1 N at 1.37 Å (C–N–N 118°)", "N3": "1 H at 1.01 Å, 1 C at 1.36 Å and 1 N at 1.37 Å (C–N–N 120°)", "S": "1 C at 1.69 Å"}, "lowest_mixture_of_other_formulas": [{"formula": "(NH4)2S", "space_group": "Fm-3m", "share_of_atoms": 0.55, "formation_energy_eV_per_atom": -0.377, "structure_is_from": "OQMD"}, {"formula": "C", "share_of_atoms": 0.25}, {"formula": "NH3", "space_group": "P2_13", "share_of_atoms": 0.2, "formation_energy_eV_per_atom": -0.365, "structure_is_from": "the Materials Project"}], "energy_above_that_mixture_meV_per_atom": 174}, "measured": ["Measured at 220 K: a = 7.067 Å, b = 9.783 Å, c = 11.440 Å and β = 103.43° (Parsons et al., Acta Crystallographica C, 2000; COD 2010600). The relaxed volume is 6.7% smaller. In the measured cell, the relaxed fractional coordinates put every atom but H within 0.18 Å of its measured place, and every H within 0.40 Å. A measured place of H is often rough, above all where it was found with X-rays, which hardly see H and put it too near the atom that it is bonded to.", "Measured: volume 9.18 Å³/atom (213 K, diffraction).", "Measured: volume 9.62 Å³/atom (220 K, diffraction)."], "notes_on_the_results": {"notes": ["DFT reaches this structure both by itself and after a learned potential has taken the relaxation's first steps. No distortion of lower symmetry was looked for, except any that an order of spins or orbitals brings, so the crystal may be unstable against one.", "Its volume ends 7% smaller than in the measured structure from which it began. The calculation leaves out thermal and zero-point expansion.", "The strongest bonds, judged by their lengths, form separate C₅H₁₁N₃S groups, and the shortest contact between those is H–H at 2.26 Å. Between atoms other than H it is C–N at 3.37 Å.", "Another structure of this formula, a measured one (COD 4332493) in space group P2_1/c too, made of separate C₅H₁₁N₃S molecules whose atoms are bonded differently, lies 40 meV per atom below the crystal. That structure has a formation energy of −0.145 eV per atom and 8.6 Å³ per atom, and is listed with 80 atoms in its primitive cell. On its own mesh of k-points, that structure's gap is 4.1 eV in r²SCAN+rVV10.", "No moments survive from a start with parallel spins.", "The band gap is direct, at Γ."]}, "run_times": {"relaxation_and_ground_state": ["The learned potential PET-MAD, first guess at the structure, which DFT may not use (80 atoms): 31 s on 4 vCPUs (Intel Xeon).", "r²SCAN+rVV10 single point, 2 runs (80 atoms, spin-polarised): 12 s (12 k-points) and 16 s (16 k-points) on 16 vCPUs (AMD EPYC).", "r²SCAN+rVV10 relaxation, 5 runs (80 atoms): from 11 s (16 k-points, 2 steps) to 33 s (12 k-points, 15 steps) on 16 vCPUs (AMD EPYC), summing to 1.7 min.", "r²SCAN+rVV10 single point with band energies, 2 runs (80 atoms, 16 k-points): 9 s (bands at 5 k-points) and 24 s (bands at 46 k-points) on 16 vCPUs (AMD EPYC).", "Together these used 46 vCPU-minutes."]}}